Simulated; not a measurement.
{"formula": "GeSiO4", "space_group": "P3_121", "property": "band gap's change with temperature", "method": {"name": "the non-adiabatic theory of Allen, Heine and Cardona, with r²SCAN's electrons and harmonic phonons from displaced atoms in a supercell", "program": "VASP 6.6.1, with our DFT code for the Born charges and the electronic permittivity; UPET 0.3.1 for the learned potentials; phonopy 4.13.0 to test the phonons; and our own scripts for the force constants, the longest polar waves and Fröhlich's estimate", "known_error": "In our tests on tetrahedral group IV, III–V and II–VI semiconductors, 12 slopes near 300 K were typically 12% off measurement, mostly too gentle, and 15 zero-point shifts 40% off (most against the values in Miglio et al., arXiv:2011.12765), mostly too large in size, but other crystals may err far more: in LiH the method missed nearly all of the gap's measured fall from 0 to 300 K."}, "notes": ["Each shift, and each change of the cell, is from the static crystal, whose atoms are at rest. A band edge's shift is positive upward in energy. The edges' wave vectors are the ground state's, and a real or warm crystal may order its valleys otherwise. Excitons, spin–orbit coupling and the phonons' anharmonicity are left out.", "The phonons were calculated in one supercell, of 54 atoms and with one wave vector for its electrons, and interpolated to a mesh of 18×18×8, with a correction for longer polar waves.", "A broadening of the levels by 20 meV leaves the polar phonons' part of the slope unsure by about 20%, and usually too steep.", "The interpolation has the atoms' dipoles but not their quadrupoles, which overstates the piezoelectric coupling to sound, and can steepen the gap's fall by a few hundredths of a meV/K.", "Fröhlich's binding, αħω, is what the field of the polar phonons alone would give a carrier at its band edge, and is only for comparison. Its mass is the square of the mean of √m over directions and over the edge's bands, a polar phonon's energy from the edge.", "The remaining notes are on the crystal's structure and ground state.", "The gap in r²SCAN is typically 20 to 30% too narrow, by our tests."], "caution": "Some of these results are doubtful; see the notes after them.", "structure": {"cell": {"a": 4.95, "c": 11.063}, "sites": [["Ge", "3a", 0.4577, 0, "1/3"], ["Si", "3b", 0.4588, 0, "5/6"], ["O", "6c", 0.1063, 0.7015, 0.2791], ["O", "6c", 0.1254, 0.7195, 0.7867]], "relaxed_in": "r²SCAN", "starting_structure": "an ordered model of a disordered alloy, made by putting other elements into a structure from the Materials Project or the Crystallography Open Database and relaxing it with the learned potential PET-OMat"}, "values": {"slope_at_300_K_meV_per_K": null, "zero_point_shift_meV": null, "shift_at_300_K_meV": null, "change_from_0_to_300_K_meV": null, "band_gap_at_300_K_in_r²SCAN_eV": null, "by_vibrations_at_a_fixed_lattice": {"slope_at_300_K_meV_per_K": -1.09, "zero_point_shift_meV": -689, "shift_at_300_K_meV": -888}, "valence_edge_at_a_fixed_lattice": {"at": "K", "slope_at_300_K_meV_per_K": 0.58, "zero_point_shift_meV": 441, "shift_at_300_K_meV": 546}, "conduction_edge_at_a_fixed_lattice": {"at": "Γ", "slope_at_300_K_meV_per_K": -0.52, "zero_point_shift_meV": -248, "shift_at_300_K_meV": -342}, "frohlich_coupling": {"hole": 7.1, "electron": 1.8}, "frohlich_binding_meV": {"hole": 583, "electron": 144}, "frohlich_mass_m_e": {"hole": 8.1, "electron": 0.49}, "mean_electronic_permittivity": 2.6, "mean_static_permittivity": 5.2, "mean_polar_phonon_meV": 82, "mean_phonon_meV": 62, "rms_displacement_along_one_axis_pm": {"O": {"0 K": 6.0, "300 K": 10.3}, "Si": {"0 K": 4.2, "300 K": 7.5}, "Ge": {"0 K": 3.7, "300 K": 7.5}}}, "ground_state": {"method": "r²SCAN", "program": "our DFT code", "energy_above_hull_meV_per_atom": 41, "band_gap_eV": 5.27, "magnetic_order": "none"}, "notes_on_the_results": {"notes": ["The crystal distorts, or has imaginary modes at rest or under a slight strain, in the learned potential PET-OMAD, which relaxes the structure in place of DFT.", "The thermal expansion is left out, since in the learned potential PET-MAD, which relaxes the structure in place of DFT, the crystal's phonons, averaged over its pulls and pushes, have an imaginary mode of 37i cm⁻¹.", "It may be unstable, or turn so under a slight strain, but a potential can also invent such a mode.", "Without the expansion there are no totals, and the values at a fixed lattice aren't those of a real crystal.", "Halving that mesh moves the shifts at 0 and 300 K by 8 and 2 meV, and the slope by 0.03 meV/K.", "Another valley lies close to the valence edge, and may shift differently.", "A hole couples so strongly that it may well trap itself, which this theory leaves out.", "In VASP's runs for the vibrations, the gap between the wave vectors of the ground state's edges is 5.20 eV before any shift."]}, "run_times": {"this_property": ["Our DFT code, r²SCAN single point (18 atoms, 50 k-points): 12 s on 4 vCPUs (AMD EPYC).", "Our DFT code, r²SCAN DFPT permittivity and Born charges with their ground state (18 atoms, 50 k-points, 50-point k-mesh for the density and further k-points of its own for the field's response): 11 s on 16 vCPUs (AMD EPYC).", "The learned potential PET-OMAD, relaxation, and quasi-harmonic phonons in supercells (18-atom unit cell): 2.0 min on 4 vCPUs (Intel Xeon).", "The learned potential PET-MAD, relaxation, and quasi-harmonic phonons in supercells (18-atom unit cell): 3.0 min on 4 vCPUs (AMD EPYC).", "Our DFT code, r²SCAN single point with band energies, 2 runs (18 atoms, 50 k-points, bands at 11 k-points): 10 to 12 s each on 4 vCPUs (Intel Xeon)."]}}